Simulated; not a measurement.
{"formula": "CaRh2B2", "space_group": "Fddd", "property": "surface energy and work function", "of": {"face": "(1 1 1)", "termination": "Ca, with B at 0.33 Å beneath it as cut"}, "method": {"name": "r²SCAN on a slab", "program": "dft", "known_error": "In our r²SCAN tests, work functions were 0.2 eV too low on average and up to 0.7 (37 faces of 16 crystals), and five elements' mean surface energies within 21% of measurement; compounds' are untested."}, "notes": ["The surface stress is rough: in our test on one face of a metal, it went from 0.8 to 1.9 N/m with the mesh and the thickness.", "The cut breaks 25.1 Ca–B (2.99 to 3.38 Å), 18.8 Ca–Rh (3.02 to 3.26 Å), 6.3 Rh–B (2.06 Å) and 3.1 Rh–Rh (2.74 Å) bonds per nm², for the two new faces together.", "The slab is bare and stoichiometric. A learned potential (PET-OMat) chose its cut and starting positions, from which r²SCAN relaxed it. A reconstruction may have been missed, and no other thickness was tried."], "structure": {"origin_choice": 2, "cell": {"a": 5.922, "b": 9.225, "c": 10.515}, "sites": [["Ca", "8a", 0.125, 0.125, 0.125], ["Rh", "16g", 0.125, 0.125, 0.4946], ["B", "16f", 0.125, 0.4489, 0.125]], "relaxed_in": "r²SCAN", "starting_structure": "a measured one from the Crystallography Open Database", "slab": {"atoms": 30, "thickness_A": 13.5, "surface_cell": {"a": 5.48, "b": 6.03, "gamma": 105.4}}}, "values": {"surface_energy_J_per_m2": 1.45, "work_function_eV": 3.3, "tensile_surface_stress_averaged_over_directions_N_per_m": 1.3, "outer_atoms_move_out_from_slab_middle_A": {"Ca": -0.05}}, "ground_state": {"method": "r²SCAN", "program": "dft", "energy_above_hull_meV_per_atom": 0, "magnetic_order": "none"}, "run_times": {"this_property": ["The learned potential PET-OMat, first guess at the structure, which DFT may not use (10 atoms): 11 s on 4 vCPUs (AMD EPYC).", "The learned potential PET-OMat, screening and relaxations of candidate slabs, 3 runs (at most 112 atoms): from 49 s (1 face) to 5.2 min (13 faces) on 16 vCPUs (AMD EPYC), summing to 7.0 min.", "r²SCAN relaxation in a fixed cell, 3 runs (30 atoms, cell with vacuum, 5 steps): from 32 s (42 k-points) to 38 s (49 k-points) on 16 vCPUs (AMD EPYC), summing to 1.8 min.", "r²SCAN single point, 6 runs: from 17 s (10 atoms, 1,300 k-points) to 49 s (30 atoms, 90 k-points, cell with vacuum) on 16 vCPUs (AMD EPYC), summing to 3.8 min.", "Together these used 3.3 vCPU-hours.", "These runs were for 3 cuts of its faces together."]}}